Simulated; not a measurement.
{"material": "amorphous SiO₂/largely crystalline HfO₂ with an oxide layer of 50% Li and 50% Nb", "family": "dipole layers between amorphous silica and largely crystalline hafnia", "design": {"dopant": "Li", "codopant": "Nb", "share": 50}, "added_cations_1e14_per_cm2": {"Li": 3.63, "Nb": 3.63}, "method": "Learned potentials made this structure. NEP89 quenched the two films, and PET-MAD relaxed them, and then, with every mass set to 25 u, melted the middle of the stack at 5000 K, held it at 3200 K for 4.5 ps, cooled it to 1400 K in 9 ps and then to 100 K, and relaxed it. r²SCAN at 500 eV (PAW, Γ point, dipole correction) then relaxed it for up to 12 steps, towards 0.12 eV/Å. Atoms tagged 0 stayed where the potentials put them, and those tagged 2 moved as one body. The undoped stacks' and crystalline oxides' values were calculated beforehand in the DFT code, with the same PAW files. A threshold shift is the vacuum step of a blank, which is the same stack with a layer of HfO₂, less this stack's.", "check_against_measurements": "This method missed its check: for six elements, differences between mean shifts were 0.32 V off, where 0.25 was allowed and predicting no change gives 0.44. That supports a large change's direction, and not its size. The other quantities are unchecked. No measured shift was compared for Li. No measured shift was compared for Nb.", "limits": "There is no silicon channel, gate metal or fixed charge, and the layer was put at the interface by hand. The potentials have no explicit long-range electrostatics. PET-MAD's energies favour large dipoles more than r²SCAN's do, so it probably exaggerates differences between layers. The slab's free faces can set its gap. The melt's height is fixed by an assumed volume for each oxide, which the added thickness mostly repeats.", "note": "This is one small glass. Its step scatters from glass to glass by 0.6 to 1.2 V, depending on the layer, so only the mean of many is a prediction. A state's shares are as the DFT code divides it among the atoms, and another division would give other shares.", "zero_of_the_shifts": "The blank only adds HfO₂ to HfO₂, which should shift nothing, yet its vacuum step lies 0.26 ± 0.05 V from that of the stack with no layer, for an unknown cause. So the zero of these shifts is unsure by about that much, and those from the blank were mostly more negative than the measured ones.", "threshold_shift_of_all_cells_V": {"mean": -0.575, "standard_error": 0.079, "cells": 125, "mean_from_the_stack_with_no_layer": -0.315}, "r2SCAN": {"vacuum_step_hafnia_less_silica_eV": -1.21, "slab_gap_eV": 3.787, "highest_filled_state_shares": {"O": 0.93, "Si": 0.0, "Hf": 0.05, "Li": 0.0, "Nb": 0.01}, "lowest_empty_state_shares": {"O": 0.3, "Si": 0.01, "Hf": 0.03, "Li": 0.0, "Nb": 0.65}, "threshold_shift_V": -0.02, "largest_force_left_eV_per_angstrom": 0.101, "dopants": {"Li": {"effective_coordination_number": 3.35, "oxygen_bond_angstrom": 1.983, "share_of_its_oxygens_on_Si": 0.38, "share_of_its_oxygens_on_Hf": 0.46}, "Nb": {"effective_coordination_number": 4.86, "oxygen_bond_angstrom": 1.929, "share_of_its_oxygens_on_Si": 0.24, "share_of_its_oxygens_on_Hf": 0.53}}, "Si_O_Si_bridges": 43, "oxygens_on_one_Si": 10, "O_O_bonds": 0}, "structure_from_the_learned_potentials": {"cell_angstrom": [10.5, 10.5, 29.0], "elements": "O Si O O Si Si O O O O O Si O Si O Si O O Si O O O O Si Si O Si O Si O Si O O O Si Si O O Si O O O Si O Si O Si Si Si O O O Si Si O O O Si O O O O O O O Si O O O O O O O O O Hf Hf O O O O O O O O Hf O O O O O O O Hf O O O O O O Hf Hf O O O O Hf O Hf Hf O O O Hf Hf O O O O Hf O O O Hf O Hf O O O Hf Hf Hf O Hf O Hf O Hf Hf Hf Hf O O Hf Li Li O O O O O Li O Nb O O O Nb O Li O Nb O Nb", "tags": "10000011001001100010110110111100101010111001000100110000111000100000101021221112222212211222121221111221111112211112122111212222222222111122111111111111111111111111", "positions_angstrom": [[8.326, 9.541, 9.96], [5.124, 1.172, 6.501], [5.323, 3.706, 8.839], [8.865, 1.651, 6.204], [7.66, 2.62, 6.723], [10.136, 1.412, 7.174], [7.261, 1.289, 12.691], [3.173, 0.427, 10.766], [8.237, 4.099, 6.471], [4.528, 6.225, 8.845], [0.026, 8.829, 12.458], [8.641, 9.618, 8.331], [7.549, 8.554, 5.48], [1.921, 1.163, 11.48], [1.716, 4.904, 16.929], [0.167, 6.698, 8.865], [8.772, 8.165, 7.629], [3.753, 8.69, 9.306], [2.72, 9.857, 9.629], [9.89, 0.076, 8.053], [0.634, 1.346, 10.5], [1.628, 0.405, 12.94], [0.75, 8.021, 8.069], [0.232, 10.109, 13.415], [0.964, 8.07, 11.345], [2.434, 0.303, 8.365], [7.081, 8.859, 10.845], [7.605, 8.05, 12.129], [2.101, 4.047, 11.265], [3.293, 4.387, 10.238], [5.025, 7.752, 8.89], [9.002, 6.321, 5.661], [5.961, 1.922, 10.595], [10.246, 2.674, 8.203], [8.373, 1.553, 13.835], [6.013, 2.256, 9.036], [8.11, 1.0, 15.29], [3.163, 4.462, 7.442], [10.302, 2.692, 9.894], [1.993, 5.005, 12.533], [6.029, 9.975, 11.331], [3.552, 1.296, 6.121], [1.809, 5.321, 7.14], [2.256, 7.461, 12.051], [9.44, 5.14, 6.689], [1.423, 5.681, 8.693], [2.34, 0.419, 6.755], [10.103, 9.112, 16.341], [8.935, 7.883, 6.021], [7.305, 10.165, 7.607], [1.394, 9.23, 10.294], [8.66, 3.142, 13.848], [4.047, 4.688, 8.834], [1.264, 8.144, 6.52], [5.156, 1.198, 8.139], [0.493, 4.634, 6.419], [6.268, 7.848, 9.899], [5.873, 0.981, 11.917], [0.719, 3.92, 10.439], [9.471, 5.82, 8.167], [0.996, 1.225, 6.35], [10.416, 8.448, 5.616], [0.881, 8.214, 16.885], [2.024, 6.709, 6.273], [6.22, 2.295, 6.011], [6.49, 9.203, 6.558], [7.465, 2.416, 8.327], [5.609, 8.139, 7.414], [10.494, 7.086, 10.43], [2.268, 9.375, 6.233], [2.426, 2.604, 11.988], [5.518, 10.246, 5.824], [4.375, 5.0, 23.47], [0.557, 4.822, 19.7], [6.86, 10.249, 21.703], [8.335, 3.249, 23.09], [8.305, 6.79, 19.524], [6.772, 6.923, 18.171], [9.662, 6.713, 18.22], [1.61, 3.246, 21.704], [4.378, 8.498, 23.467], [6.857, 3.25, 21.707], [9.582, 3.258, 21.502], [4.378, 1.499, 23.467], [3.254, 10.157, 15.248], [5.745, 5.0, 21.997], [4.335, 10.251, 21.51], [4.695, 5.039, 17.333], [3.171, 10.036, 17.829], [1.61, 6.746, 21.706], [1.935, 1.494, 23.517], [9.63, 1.501, 23.456], [4.532, 2.154, 15.795], [0.496, 4.996, 21.989], [0.455, 1.494, 19.902], [7.189, 8.5, 23.518], [1.934, 4.994, 23.519], [3.326, 2.789, 17.9], [4.814, 8.553, 19.79], [8.167, 4.56, 19.234], [9.751, 3.116, 19.308], [0.5, 8.495, 21.987], [4.331, 6.751, 21.512], [8.486, 1.365, 19.213], [6.3, 8.62, 14.56], [0.256, 9.759, 14.966], [7.975, 1.542, 17.217], [9.655, 2.764, 17.375], [3.341, 1.38, 14.396], [0.5, 1.495, 21.986], [7.19, 1.498, 23.517], [4.667, 1.225, 12.921], [8.419, 8.734, 19.649], [9.771, 10.198, 19.404], [4.616, 1.113, 17.644], [1.935, 8.497, 23.518], [2.57, 7.347, 14.791], [6.859, 6.749, 21.708], [1.612, 10.246, 21.701], [1.026, 6.215, 18.255], [6.379, 10.375, 17.196], [5.544, 5.191, 19.818], [9.628, 5.001, 23.463], [6.422, 4.294, 18.168], [9.63, 8.497, 23.458], [8.336, 6.747, 23.091], [4.33, 3.254, 21.512], [9.583, 6.75, 21.502], [7.188, 4.999, 23.52], [3.08, 3.245, 23.096], [8.336, 10.247, 23.088], [5.747, 1.498, 21.996], [9.586, 10.25, 21.502], [3.082, 10.245, 23.093], [2.75, 7.201, 18.506], [2.896, 8.575, 16.389], [4.023, 1.026, 19.577], [4.72, 6.806, 18.76], [3.082, 6.745, 23.096], [5.748, 8.499, 21.995], [6.721, 8.432, 16.509], [4.935, 6.692, 12.878], [9.761, 5.168, 15.481], [3.133, 9.726, 19.785], [8.859, 0.916, 11.232], [8.41, 3.913, 12.01], [3.71, 4.897, 14.661], [7.365, 3.677, 16.388], [2.083, 2.757, 15.254], [7.692, 5.464, 13.14], [0.933, 8.975, 19.827], [0.344, 3.6, 16.046], [4.725, 7.878, 16.902], [3.141, 6.252, 13.456], [8.696, 8.396, 16.108], [7.004, 6.353, 15.357], [6.205, 2.329, 18.226], [3.239, 3.889, 16.365], [9.733, 10.352, 17.368], [3.286, 2.772, 19.864], [8.922, 2.689, 10.654], [6.648, 7.089, 13.518], [9.597, 0.719, 13.092], [8.15, 4.756, 14.977]]}, "structure_after_r2SCAN": {"cell_angstrom": [10.5, 10.5, 29.0], "elements": "O Si O O Si Si O O O O O Si O Si O Si O O Si O O O O Si Si O Si O Si O Si O O O Si Si O O Si O O O Si O Si O Si Si Si O O O Si Si O O O Si O O O O O O O Si O O O O O O O O O Hf Hf O O O O O O O O Hf O O O O O O O Hf O O O O O O Hf Hf O O O O Hf O Hf Hf O O O Hf Hf O O O O Hf O O O Hf O Hf O O O Hf Hf Hf O Hf O Hf O Hf Hf Hf Hf O O Hf Li Li O O O O O Li O Nb O O O Nb O Li O Nb O Nb", "tags": "10000011001001100010110110111100101010111001000100110000111000100000101021221112222212211222121221111221111112211112122111212222222222111122111111111111111111111111", "positions_angstrom": [[8.325, 9.566, 9.953], [5.124, 1.172, 6.501], [5.323, 3.706, 8.839], [8.865, 1.651, 6.204], [7.66, 2.62, 6.723], [10.136, 1.412, 7.174], [7.313, 1.186, 12.631], [3.217, 0.446, 10.734], [8.237, 4.099, 6.471], [4.528, 6.225, 8.845], [0.091, 8.792, 12.456], [8.641, 9.618, 8.331], [7.549, 8.554, 5.48], [1.968, 1.185, 11.444], [1.844, 5.012, 16.872], [0.167, 6.698, 8.865], [8.772, 8.165, 7.629], [3.753, 8.69, 9.306], [2.733, 9.864, 9.626], [9.89, 0.076, 8.053], [0.692, 1.362, 10.458], [1.692, 0.4, 12.88], [0.75, 8.021, 8.069], [0.304, 10.111, 13.348], [1.005, 8.064, 11.314], [2.434, 0.303, 8.365], [7.082, 8.862, 10.819], [7.684, 8.083, 12.08], [2.094, 4.066, 11.266], [3.282, 4.39, 10.229], [5.025, 7.752, 8.89], [9.002, 6.321, 5.661], [5.986, 1.923, 10.587], [10.246, 2.674, 8.203], [8.446, 1.536, 13.727], [6.013, 2.256, 9.036], [8.223, 0.994, 15.191], [3.163, 4.462, 7.442], [10.321, 2.684, 9.886], [1.991, 5.03, 12.526], [5.995, 9.953, 11.286], [3.552, 1.296, 6.121], [1.809, 5.321, 7.14], [2.326, 7.453, 11.954], [9.44, 5.14, 6.689], [1.423, 5.681, 8.693], [2.34, 0.419, 6.755], [10.21, 9.12, 16.245], [8.935, 7.883, 6.021], [7.305, 10.165, 7.607], [1.399, 9.254, 10.284], [8.689, 3.128, 13.698], [4.047, 4.688, 8.834], [1.264, 8.144, 6.52], [5.156, 1.198, 8.139], [0.493, 4.634, 6.419], [6.286, 7.834, 9.88], [5.902, 0.958, 11.885], [0.704, 3.928, 10.453], [9.471, 5.82, 8.167], [0.996, 1.225, 6.35], [10.416, 8.448, 5.616], [0.995, 8.23, 16.797], [2.024, 6.709, 6.273], [6.22, 2.295, 6.011], [6.49, 9.203, 6.558], [7.465, 2.416, 8.327], [5.609, 8.139, 7.414], [10.505, 7.09, 10.424], [2.268, 9.375, 6.233], [2.446, 2.623, 11.981], [5.518, 10.246, 5.824], [4.506, 5.019, 23.323], [0.69, 4.866, 19.577], [6.99, 10.268, 21.555], [8.465, 3.268, 22.942], [8.427, 6.81, 19.406], [6.895, 6.93, 18.036], [9.76, 6.714, 18.081], [1.74, 3.265, 21.556], [4.508, 8.517, 23.32], [6.987, 3.269, 21.56], [9.712, 3.276, 21.355], [4.508, 1.518, 23.32], [3.338, 10.207, 15.156], [5.875, 5.019, 21.85], [4.465, 10.27, 21.363], [4.811, 5.083, 17.205], [3.313, 10.091, 17.714], [1.74, 6.764, 21.559], [2.066, 1.513, 23.37], [9.76, 1.52, 23.308], [4.615, 2.209, 15.687], [0.627, 5.015, 21.842], [0.594, 1.515, 19.758], [7.32, 8.519, 23.371], [2.065, 5.012, 23.372], [3.445, 2.837, 17.814], [4.995, 8.588, 19.653], [8.298, 4.578, 19.097], [9.901, 3.16, 19.174], [0.63, 8.514, 21.839], [4.462, 6.77, 21.364], [8.625, 1.411, 19.082], [6.375, 8.63, 14.468], [0.366, 9.798, 14.9], [8.119, 1.605, 17.095], [9.803, 2.807, 17.243], [3.384, 1.443, 14.333], [0.63, 1.514, 21.838], [7.321, 1.517, 23.37], [4.707, 1.267, 12.873], [8.529, 8.757, 19.503], [9.884, 10.224, 19.276], [4.761, 1.158, 17.517], [2.066, 8.516, 23.37], [2.684, 7.398, 14.691], [6.989, 6.768, 21.56], [1.743, 10.265, 21.553], [1.148, 6.336, 18.186], [6.486, 10.402, 17.073], [5.681, 5.208, 19.675], [9.758, 5.02, 23.316], [6.574, 4.353, 18.004], [9.76, 8.516, 23.311], [8.466, 6.766, 22.943], [4.46, 3.273, 21.365], [9.713, 6.769, 21.354], [7.318, 5.018, 23.373], [3.211, 3.264, 22.949], [8.466, 10.266, 22.94], [5.877, 1.517, 21.848], [9.716, 10.268, 21.354], [3.212, 10.264, 22.946], [2.895, 7.312, 18.431], [3.014, 8.622, 16.286], [4.22, 1.051, 19.455], [4.848, 6.827, 18.641], [3.212, 6.764, 22.949], [5.878, 8.518, 21.848], [6.829, 8.474, 16.405], [5.012, 6.688, 12.767], [9.91, 5.197, 15.232], [3.3, 9.732, 19.649], [8.885, 0.849, 11.152], [8.436, 3.929, 11.892], [3.8, 4.922, 14.565], [7.529, 3.704, 16.247], [2.146, 2.824, 15.201], [7.762, 5.481, 13.002], [1.022, 8.955, 19.691], [0.475, 3.693, 15.921], [4.84, 7.911, 16.79], [3.218, 6.269, 13.374], [8.806, 8.406, 16.004], [7.113, 6.349, 15.233], [6.345, 2.388, 18.063], [3.334, 3.946, 16.298], [9.854, 10.371, 17.251], [3.425, 2.79, 19.746], [8.933, 2.633, 10.62], [6.713, 7.091, 13.432], [9.674, 0.712, 12.993], [8.278, 4.776, 14.811]]}, "run_times": ["melt and quench of 2 cells with the learned potential PET-MAD, 64 runs (164 atoms): 2,127 to 5,883 s each on 4 vCPUs (AMD EPYC, Intel Xeon).", "r²SCAN relaxation, 125 runs (164 atoms): 100 to 627 s each on 16 vCPUs (AMD EPYC, Intel Xeon).", "HSE06 single point, 4 runs (164 atoms): 667 to 823 s each on 16 vCPUs (AMD EPYC, Intel Xeon)."]}